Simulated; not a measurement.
{"title": "NH₂* → NH₂(g), at a surface C atom on otherwise H-covered diamond(111)", "sort": "desorption of a radical", "process": "epitaxy on diamond from the vapour, or its doping, pretreatment or contamination", "equation": "NH₂* → NH₂(g)", "surface": "H-covered diamond(111): unreconstructed. Each dangling bond bears H, except at the reacting site. The site is two neighbouring top atoms (C and C), of which the first bears NH₂ and the second H. The step takes place at the first of those two atoms. In the equation, * marks a group on the surface.", "series": [{"series": "desorption of a radical, as the reaction changes (crystal: diamond; face: (111); cover of the other sites: H; other atom's group: H; at a surface C atom)", "what_changes": "the reaction", "here": "NH₂* → NH₂(g)"}, {"series": "desorption of a radical, as the face changes (reaction: NH₂* → NH₂(g); crystal: diamond; cover of the other sites: H; other atom's group: H; at a surface C atom)", "what_changes": "the face", "here": "(111)"}], "method": {"slab": "The slab has 6 atomic layers, and was built at the bulk's r²SCAN+rVV10 lattice constants. Its lowest two layers are held, as is the underside's ending of H. The top's reconstruction and cover were chosen, and weren't tested against others. For this record DFT relaxed all but the 48 held atoms of the slab's 130 (C₉₆H₃₃N), in a periodic cell of 10.06 by 10.06 Å at 120° (0.88 nm²) that is 20 Å high.", "dft": "Plane-wave PAW DFT in our DFT code, with a cutoff of 510 eV (around which the plane waves fade out), a 2×2 mesh of k-points shifted from Γ by 0.5 and 0.5 of a step, Gaussian smearing of 0.02 eV and a dipole correction. Each gas is one molecule in a box, at the same cutoff. Structures were converged on r²SCAN+rVV10's own forces, to 0.03 eV/Å unless a doubt says otherwise, by our optimiser, in which a learned potential only chooses the next point. Each energy is then a single point with a search for lower electronic states, magnetic ones included. The values in HSE06-D3(BJ), rev-vdW-DF2, RPBE and ωB97M-V are such single points on r²SCAN+rVV10's structures, and not those methods' own minima or saddles. RPBE has no dispersion term, so can put a state that dispersion binds, as it does a large adsorbed molecule, far too high.", "search": "Where a state's sites or forms were searched, that was done with the potential PET-MAD (PET-MAD-S 1.6, learned from r²SCAN without spin), with D3(BJ) added. DFT relaxed the lowest few, and its lowest is given, passing over any that were seen to have split or swapped atoms. A lower form may exist."}, "known_errors": ["Too few measurements were found to check this sort of step. Against the measured barrier to methyl's desorption from GaAs(001), whose face and coverage needn't be ours, r²SCAN+rVV10 was 0.37 eV too low (19% of its size). On the same structures the error was 0.26 eV (13%) in HSE06-D3(BJ), 0.36 eV (18%) in rev-vdW-DF2, 0.74 eV (38%) in RPBE.", "On our structures, mostly of non-metals, VASP's single points repeated 133 of r²SCAN+rVV10's barriers to 0.008 eV on average (1% of their mean size), and 159 reaction energies to 0.012 eV (1%). A finer k-mesh moved such values by under 0.01 eV on average (under 1%), and by 0.17 eV at most.", "Energies are electronic ones, extrapolated to no smearing, with no zero-point, thermal or entropy terms and no spin–orbit coupling. They hold for this slab and coverage, and the slab's size wasn't varied for this case."], "values": [{"quantity": "desorption energy", "definition": "The energy that it takes to break the C–N bond and carry the radical to the gas, with the surface relaxed before and after. No path between the two was calculated.", "eV": {"r²SCAN+rVV10": 3.59, "HSE06-D3(BJ)": 3.77, "rev-vdW-DF2": 3.83, "RPBE": 3.04, "ωB97M-V": 4.03}, "agreement": "The slab's 4 methods with dispersion agree on the sign, and span 0.44 eV, or 12% of r²SCAN+rVV10's value. RPBE, without dispersion, has the same sign as r²SCAN+rVV10."}], "states": {"about": "All of these are r²SCAN+rVV10's, unless a key names another method. An atom's number is its place in the cell, and a bonded neighbour is any atom within about 1.3 times the sum of the covalent radii, which at a saddle can be a mere contact. Atoms' moments are Hirshfeld's. A slab's gap and edges are those of the whole thin slab at its k-points, surface states and underside included, so they aren't the material's own. Those points omit Γ, so they can overstate even the slab's gap, and serve only to compare states. Where a molecule has no bound empty level, its LUMO is a state of its box. The dipole is the whole cell's, and is positive where its positive end is on top.", "each": [{"state": "the surface before", "formula": "C₉₆H₃₃N", "forms_relaxed_by_dft": 2, "bonded_neighbours_Å": {"C6": "N128 1.47, C23 1.54, C18 1.55, C22 1.55", "N128": "H129 1.01, H130 1.01, C6 1.47"}, "bader_charges_e": {"C6": 0.34, "N128": -1.05}, "gap_eV": {"r²SCAN+rVV10": 3.36, "HSE06-D3(BJ)": 3.78}, "band_edges_from_the_vacuum_eV": {"r²SCAN+rVV10": {"highest_filled": -3.98, "lowest_empty": -0.63}, "HSE06-D3(BJ)": {"highest_filled": -4.43, "lowest_empty": -0.65}}, "dipole_e_Å": -0.06, "positions_Å": "C6 2.52 2.90 11.73; C18 2.52 1.45 11.21; C22 1.26 3.63 11.20; C23 3.78 3.63 11.21; N128 2.59 2.86 13.20; H129 2.64 3.79 13.58; H130 1.76 2.43 13.59"}, {"state": "the surface after", "formula": "C₉₆H₃₁", "forms_relaxed_by_dft": 2, "bonded_neighbours_Å": {"C6": "C18 1.50, C22 1.50, C23 1.50"}, "bader_charges_e": {"C6": -0.09}, "moments_muB": {"cell": 1.0, "C6": 0.59}, "gap_eV": {"r²SCAN+rVV10": 2.29, "HSE06-D3(BJ)": 3.02}, "band_edges_from_the_vacuum_eV": {"r²SCAN+rVV10": {"highest_filled": -4.1, "lowest_empty": -1.81}, "HSE06-D3(BJ)": {"highest_filled": -4.5, "lowest_empty": -1.48}}, "dipole_e_Å": -0.12, "positions_Å": "C6 2.52 2.90 11.58; C18 2.52 1.46 11.21; C22 1.26 3.63 11.21; C23 3.77 3.63 11.21"}, {"state": "NH₂ in the gas", "formula": "NH₂", "bonded_neighbours_Å": {"N1": "H3 1.03, H2 1.03"}, "bader_charges_e": {"N1": -0.67}, "moments_muB": {"molecule": 1.0, "N1": 0.9}, "homo_lumo_gap_eV": {"r²SCAN+rVV10": 3.94, "HSE06-D3(BJ)": 5.17}}]}, "run_times": ["relaxations with the learned potential PET-MAD and D3(BJ), 2 runs (127 to 130 atoms): 31 to 70 s each on 8 vCPUs (AMD EPYC, Intel Xeon).", "r²SCAN+rVV10 relaxation in our DFT code, with the learned potential PET-MAD choosing the steps, 4 runs (127 to 130 atoms): 44 to 81 s each on 16 vCPUs (AMD EPYC, Intel Xeon).", "r²SCAN+rVV10 single point in our DFT code, with a search for lower electronic states, 4 runs (127 to 130 atoms): 58 to 74 s each on 16 vCPUs (AMD EPYC, AMD EPYC 9755, Intel Xeon 6975P-C).", "rev-vdW-DF2 single point in our DFT code, with a search for lower electronic states, 2 runs (127 to 130 atoms): 51 to 87 s each on 16 vCPUs (AMD EPYC, Intel Xeon).", "RPBE single point in our DFT code, with a search for lower electronic states, 2 runs (127 to 130 atoms): 32 to 49 s each on 16 vCPUs (AMD EPYC, Intel Xeon).", "HSE06-D3(BJ) single point in our DFT code, with a search for lower electronic states (130 atoms): 326 s on 16 vCPUs (Intel Xeon 6975P-C).", "ωB97M-V single point in our DFT code, with a search for lower electronic states (130 atoms): 518 s on 16 vCPUs (AMD EPYC).", "HSE06-D3(BJ) single point in our DFT code, with a search for lower electronic states (127 atoms): 18 s on one H200.", "ωB97M-V single point in our DFT code, with a search for lower electronic states (127 atoms): 31 s on one H200.", "r²SCAN+rVV10 relaxation of a molecule in our DFT code, with the learned potential PET-MAD choosing the steps (3 atoms): 79 s on 8 vCPUs (Intel Xeon).", "r²SCAN+rVV10 single point of a molecule in our DFT code, with a search for lower electronic states (3 atoms): 37 s on 8 vCPUs (Intel Xeon).", "rev-vdW-DF2 single point of a molecule in our DFT code, with a search for lower electronic states (3 atoms): 15 s on 8 vCPUs (AMD EPYC).", "RPBE single point of a molecule in our DFT code, with a search for lower electronic states (3 atoms): 31 s on 8 vCPUs (Intel Xeon).", "HSE06-D3(BJ) single point of a molecule in our DFT code, with a search for lower electronic states (3 atoms): 20 s on 8 vCPUs (Intel Xeon).", "ωB97M-V single point of a molecule in our DFT code, with a search for lower electronic states (3 atoms): 83 s on 8 vCPUs (Intel Xeon)."]}